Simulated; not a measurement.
{"formula": "Ta2Co", "space_group": "I4/mcm", "property": "phonon spectrum", "method": {"name": "harmonic phonons by finite displacements in r²SCAN", "program": "The DFT code for the forces and phonopy 4.13 for the interpolation, with our own scripts for the force constants and sums", "known_error": "In our tests on crystals that r²SCAN makes metals without moments, the entropy at 298 K was typically 2% from the measured one and at worst 13% too low (13 crystals), the highest optical frequency at Γ, without any longitudinal shift, typically 4% and at worst 14% (14), and the zone's boundary wasn't tested."}, "notes": ["The force constants are from frozen waves at 4 distinct wavevectors, on a superlattice that is at least 9 Å across.", "The electrons are smeared by 0.15 eV, which weakens any anomaly that comes from the Fermi surface.", "On a superlattice under 10 Å across the displacements may be off by 5% or more, since it has few of the long waves on which they rest.", "The sums over the modes are given whether or not the crystal survives to each temperature, and leave out anharmonicity, thermal expansion and the electrons' part.", "The k-points can move a metal's low modes far: in our tests a denser mesh raised one by half in one metal, and made a large imaginary one real in another.", "An instability that the Fermi surface causes between the calculated wavevectors could be missed, as could a weak one to a uniform strain.", "The Debye temperature is that of a Debye spectrum with the same mean frequency, and can lie far from the usual one, which rests on the sound waves.", "The dispersion's lines are in the reciprocal axes of the conventional cell, and run from Γ up to the wave that doubles the primitive cell. A point with * is interpolated, which is least sure for the lowest branches, and can make a real mode imaginary. On a superlattice under 10 Å across, a low mode with * can be off by half or more, as one was in our test of HfVGe.", "Wavevectors q are in the reciprocal axes of the conventional cell.", "The values leave out spin–orbit coupling."], "structure": {"cell": {"a": 6.079, "c": 4.965}, "sites": [["Ta", "8h", 0.1614, 0.6614, 0], ["Co", "4a", 0, 0, 0.25]], "relaxed_in": "r²SCAN", "starting_structure": "a measured one from the Crystallography Open Database"}, "values": {"has_imaginary_modes": false, "highest_frequency_cm-1": 329, "optical_frequencies_at_gamma_cm-1": [90, 101, 101, 117, 126, 155, 155, 166, 180, 185, 221, 221, 227, 227, 327], "frequencies_at_zone_boundary_cm-1": {"q = (1/2, 1/2, 0)": [57, 81, 84, 88, 116, 125, 137, 140, 147, 151, 158, 167, 179, 208, 208, 221, 229, 329], "q = (1/2, 0, 1/2)": [79, 79, 98, 98, 115, 115, 129, 129, 143, 143, 170, 170, 208, 208, 216, 216, 268, 268], "q = (0, 0, 1)": [93, 93, 94, 99, 99, 114, 114, 137, 142, 145, 163, 174, 181, 221, 221, 223, 223, 326]}, "dispersion_cm-1": {"(ζ, 0, 0)": {"ζ = 0": [0, 0, 0, 90, 101, 101, 117, 126, 155, 155, 166, 180, 185, 221, 221, 227, 227, 327], "ζ = 1/4*": [22, 36, 64, 97, 104, 106, 112, 126, 153, 156, 164, 179, 182, 217, 219, 225, 229, 328], "ζ = 1/2*": [45, 67, 96, 103, 106, 109, 120, 133, 148, 158, 159, 173, 178, 214, 217, 221, 229, 328], "ζ = 3/4*": [71, 86, 95, 101, 106, 113, 114, 146, 147, 152, 162, 166, 180, 219, 220, 221, 224, 327], "ζ = 1": [93, 93, 94, 99, 99, 114, 114, 137, 142, 145, 163, 174, 181, 221, 221, 223, 223, 326]}, "(ζ, ζ, 0)": {"ζ = 0": [0, 0, 0, 90, 101, 101, 117, 126, 155, 155, 166, 180, 185, 221, 221, 227, 227, 327], "ζ = 1/8*": [19, 26, 46, 94, 100, 106, 115, 126, 154, 155, 165, 179, 183, 219, 219, 227, 227, 327], "ζ = 1/4*": [37, 49, 88, 93, 104, 108, 119, 126, 151, 156, 163, 178, 179, 215, 215, 226, 228, 328], "ζ = 3/8*": [51, 69, 88, 98, 112, 121, 126, 132, 148, 157, 158, 171, 179, 210, 210, 223, 229, 329], "ζ = 1/2": [57, 81, 84, 88, 116, 125, 137, 140, 147, 151, 158, 167, 179, 208, 208, 221, 229, 329]}, "(0, 0, ζ)": {"ζ = 0": [0, 0, 0, 90, 101, 101, 117, 126, 155, 155, 166, 180, 185, 221, 221, 227, 227, 327], "ζ = 1/4*": [44, 44, 72, 101, 101, 107, 116, 122, 151, 151, 167, 179, 207, 217, 217, 223, 223, 312], "ζ = 1/2*": [77, 77, 105, 105, 111, 117, 119, 136, 136, 139, 166, 167, 211, 211, 219, 219, 264, 268], "ζ = 3/4*": [94, 94, 99, 104, 104, 118, 118, 127, 138, 159, 159, 164, 211, 214, 214, 222, 222, 310], "ζ = 1": [93, 93, 94, 99, 99, 114, 114, 137, 142, 145, 163, 174, 181, 221, 221, 223, 223, 326]}}, "density_of_states": {"bin_width_cm-1": 20, "percent_of_modes": [0, 1, 2, 5, 10, 17, 9, 12, 11, 2, 17, 7, 1, 1, 1, 2, 2]}, "mean_frequency_cm-1": 157, "mean_frequency_by_element_cm-1": {"Ta": 125, "Co": 222}, "debye_temperature_of_the_mean_frequency_K": 301, "widest_gap_cm-1": 0, "zero_point_energy_meV_per_atom": 29.2, "vibrational_free_energy_meV_per_atom": {"50 K": 29, "100 K": 25, "200 K": 5, "298 K": -26, "600 K": -164, "1000 K": -406}, "vibrational_entropy_J_per_K_mol_atoms": {"50 K": 3.4, "100 K": 11.8, "200 K": 25.5, "298 K": 34.6, "600 K": 51.6, "1000 K": 64.2}, "isochoric_heat_capacity_J_per_K_mol_atoms": {"50 K": 7.6, "100 K": 16.6, "200 K": 22.2, "298 K": 23.6, "600 K": 24.6, "1000 K": 24.8}, "isochoric_specific_heat_at_298_K_J_per_g_K": 0.168, "mean_on_site_force_constant_N_per_m": {"Ta": 182, "Co": 180}, "rms_displacement_along_one_axis_at_298_K_Å": {"Ta": 0.063, "Co": 0.064}, "rms_displacement_along_one_axis_at_0_K_Å": {"Ta": 0.029, "Co": 0.038}, "rms_displacement_by_axis_at_298_K_Å": {"Ta": {"c": 0.06, "perpendicular to c": 0.065}, "Co": {"c": 0.056, "perpendicular to c": 0.067}}}, "ground_state": {"method": "r²SCAN", "program": "dft", "energy_above_hull_meV_per_atom": 0, "magnetic_order": "none"}, "notes_on_the_results": {"notes": ["The zone's boundary is listed only where a wave doubles the cell. The softest mode there has 100% of its kinetic energy on Ta, and moves the atoms mostly perpendicular to c. Ta moves furthest.", "The spectrum has no gap wider than 6 cm⁻¹."]}, "run_times": {"this_property": ["r²SCAN single point (6 atoms, 10×10×10 k-mesh): 17 s on 4 vCPUs (AMD EPYC).", "r²SCAN single point, 14 runs: from 12 s (6 atoms, 10×10×10 k-mesh) to 99 s (12 atoms, 500 k-points) on 16 vCPUs (AMD EPYC), summing to 10 min.", "phonopy, phonon spectrum and thermal properties from given force constants (6 atoms): 2 s on 4 vCPUs (AMD EPYC).", "phonopy, phonon density of states from given force constants (6 atoms): 2 s on 4 vCPUs (AMD EPYC).", "phonopy, phonon dispersion from given force constants (6 atoms): 2 s on 4 vCPUs (AMD EPYC).", "Together these used 2.8 vCPU-hours."]}}